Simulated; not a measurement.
{"formula": "Os2Al3", "space_group": "I4/mmm", "property": "surface energy and work function", "of": {"face": "(1 0 3)", "termination": "Al, with Os at 0.60 Å beneath it as cut"}, "method": {"name": "r²SCAN on a slab", "program": "dft", "known_error": "In our r²SCAN tests, work functions were 0.2 eV too low on average and up to 0.7 (37 faces of 16 crystals), and five elements' mean surface energies within 21% of measurement; compounds' are untested."}, "notes": ["The surface stress is rough: in our test on one face of a metal, it went from 0.8 to 1.9 N/m with the mesh and the thickness.", "The slab is bare and stoichiometric. A learned potential (PET-OMat) chose its cut and starting positions, from which r²SCAN relaxed it. A reconstruction may have been missed, and no other thickness was tried.", "The values leave out spin–orbit coupling."], "structure": {"cell": {"a": 3.106, "c": 14.168}, "sites": [["Os", "4e", 0, 0, 0.3933], ["Al", "2a", 0, 0, 0], ["Al", "4e", 0, 0, 0.1958]], "relaxed_in": "r²SCAN", "starting_structure": "a calculated one from the Materials Project", "slab": {"atoms": 30, "thickness_A": 15.6, "surface_cell": {"a": 3.11, "b": 8.62, "gamma": 100.4}}}, "values": {"surface_energy_J_per_m2": 2.6, "work_function_eV": 4.62, "tensile_surface_stress_averaged_over_directions_N_per_m": 4.2, "outer_atoms_move_out_from_slab_middle_A": {"Al": -0.03}}, "ground_state": {"method": "r²SCAN", "program": "dft", "energy_above_hull_meV_per_atom": 12, "magnetic_order": "none"}, "notes_on_the_results": {"notes": ["The cut breaks 30.4 Os–Al (2.53 to 2.67 Å), 19.0 Al–Al (2.68 to 3.11 Å) and 11.4 Os–Os (3.02 to 3.11 Å) bonds per nm², for the two new faces together.", "The remaining notes are on the crystal's structure and ground state.", "Spin–orbit coupling takes the ground state's density of states at the Fermi level from 0.29 to 0.36 per eV per atom."]}, "run_times": {"this_property": ["The learned potential PET-OMat, first guess at the structure, which DFT may not use (5 atoms): 9 s on 4 vCPUs (AMD EPYC).", "The learned potential PET-OMat, screening and relaxations of candidate slabs, 3 runs (at most 112 atoms): from 41 s (1 face) to 2.1 min (14 faces) on 16 vCPUs (AMD EPYC), summing to 3.5 min.", "r²SCAN relaxation in a fixed cell, 4 runs (cell with vacuum): from 7 s (10 atoms, 144 k-points, 4 steps) to 53 s (50 atoms, 30 k-points, 8 steps) on 16 vCPUs (AMD EPYC), summing to 2.1 min.", "r²SCAN single point, 4 runs: from 13 s (10 atoms, 324 k-points, cell with vacuum) to 33 s (5 atoms, 3,240 k-points) on 4 vCPUs, summing to 1.8 min.", "r²SCAN single point, 4 runs: from 22 s (10 atoms, 1,584 k-points) to 95 s (50 atoms, 72 k-points, cell with vacuum) on 16 vCPUs, summing to 4.3 min.", "Together these used 2.8 vCPU-hours.", "These runs were for 4 cuts of its faces together."]}}